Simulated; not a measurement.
{"film": "amorphous SiO₂ of ordinary density, built by bond switching", "gas": "Ar", "method": "Plane-wave PAW DFT in VASP 6.6.1, at Γ, in fixed periodic cells with one neutral molecule or atom of the gas. The learned potential PET-MAD-S 1.6, with D3, proposed the sites and paths, and chose the optimiser's steps. Any structure here was then relaxed on r²SCAN+rVV10's own forces, with a cutoff of 400 eV and VASP's standard PAW datasets for most non-metals. Those settings also gave the vibrations, and leave multiple bonds such as N₂'s about 1% too long. Energies are single points at those structures, with more accurate datasets and a cutoff of 600 eV, in r²SCAN+rVV10, rev-vdW-DF2, PBE0-D3(BJ) and r²SCAN. The last lacks long-range dispersion, and any of them may prefer another site or path than the first's. Spin is assumed to be absent. Energies have no zero-point or thermal term, unless they say so.", "cells": "The film is modelled by 5 periodic cells, with no surface, which were chosen from 12 for a low energy and a wide gap. Each was built from chosen groups, with no dangling bond, by Wooten, Winer and Weaire's bond switching on our own rough springs, at a chosen 2.2 g/cm³, so its chemistry is assumed, and a deposited film has more defects. The learned potential PET-MAD-S 1.6 then relaxed each, with or without a brief anneal, and kept whichever of 50 or more local disturbances lowered it, and r²SCAN+rVV10 relaxed it to zero stress. This case tried 5 of them, with their atoms relaxed again in VASP.", "check_against_measurements": "This case is in the bond-switched set, which just missed. r²SCAN+rVV10's medians, with zero-point energy, were compared with measurements by marks that were set beforehand. Plain, melt-quenched amorphous SiO₂ passes, against silica glass. For He, Ne, H₂, O₂, Ar and N₂ the barriers to diffusion are off by 0.11 eV (14%) on average, and the permeabilities, at 200 to 1,000 °C, by a factor of 5. With Kr too, the permeabilities' activation energies are off by 0.16 eV (19%). Ar's barriers are too high, and O₂'s and N₂'s too low. SiO₂ of ordinary density that was built by bond switching is too open: its permeabilities are about 30 times too high, and their activation energies just miss their mark of 25%. A looser set of four barriers to diffusion, whose real films may differ from these cells, is off by 44%, and misses its mark of 35%. He's in amorphous ZrSiO₄ is within 1%, and water's is too low by under 10% in SiO₂ and by about a quarter in porous SiCOH, but H₂'s in hydrogenated carbon is six times too high. Against membranes that probably have pores or defects, with no mark, the activation energies of He and H₂ in SiC:H are six to eight times too high, and in the most methylated SiCOH, He's is about 20% too high and CO₂'s a third of the measured one. So a deposited film may pass a gas far more easily than these cells do.", "known_errors": "These are of the barrier to permeation in r²SCAN+rVV10, with percentages of the values' mean size. A case's cells scatter by 0.42 eV (37%) on average, as a standard deviation, so a median of five is itself rough. In cells of 22 films, nearly all of light elements, eight k-points or single points in a second code (our DFT code) each moved it by under 0.01 eV (under 1%) on average. Relaxing at the final settings moved it by 0.02 eV (1%), mostly through one cell that fell by a fifth. In the learned potential, eight copies of the cell with one molecule lowered it by 0.04 eV (3%) on average, and by up to 0.12 eV, in the 20 that converged. A harder search from another seed gave the same value, to 0.03 eV, in 24 of 28 cells, a lower one in two, a higher one in one, and no path in one. ", "film_alone": {"atoms_in_a_cell": {"Si": 36, "O": 72}, "density_g_per_cm3": 2.24, "median_gap_at_Γ_eV": {"r²SCAN+rVV10": 6.28, "rev-vdW-DF2": 5.5, "PBE0-D3(BJ)": 8.31, "r²SCAN": 6.41}}, "definitions": "A cell's path is the lowest that was found on which the gas can go on without end, in any one direction, through the periodic film. A window is a narrow place between two voids, and a top is a maximum of the energy along a path. The barrier to permeation is the highest top's energy minus the free gas's, and is negative where the whole path lies below that. The barrier to diffusion is that top's energy minus the cell's lowest site's, for a gas that has come to equilibrium among the sites. The gas has to stay whole, with no new covalent bond, though it may bind to a metal's ion, and H₂O, NH₃, HF and H₂ to any cation. Nothing here includes pinholes, cracks, grain boundaries, pores wider than a cell or transport after a reaction, any of which can carry far more in a real film. The potential searched the windows, dropping any hop in which the gas reacts, and it alone shows that a path joins up. DFT converged those of its tops that could be the highest, and their rivals, and then relaxed to both sides of the highest. A ring is a loop of the film's bonds at that top. The gas is followed in straight lines from the top to the minima on both sides, and may cross the smallest ring well before or after the top, which counts only if that ring is still whole. A larger ring is also named if one was found around the gas at the top. A top's lowest vibration is taken for the one along the path, and is left out. The gas's vibrations are harmonic, with the film held. One whose force constant is negative or under 0.05 eV/Å² is listed as soft, and is raised to that wherever it's used. The film's strain energy is that of its atoms as they stand, with the gas taken away, minus the relaxed film's. Two of the film's atoms count as bonded up to 0.33 Å beyond their covalent radii's sum, but not a metal to a metal, Si or Ge, nor two cations that only share an edge. A bond is listed as broken or made only if their distance also changes by more than 0.5 Å.", "cells_with_a_value": 5, "median_barrier_to_permeation_eV": {"r²SCAN+rVV10": 0.93, "rev-vdW-DF2": 1.04, "PBE0-D3(BJ)": 1.03, "r²SCAN": 1.17}, "methods_with_dispersion_agree_on_that": {"on_the_sign": true, "spread_eV": 0.11, "as_a_percent_of_r²SCAN+rVV10's": 12}, "median_barrier_to_diffusion_eV": {"r²SCAN+rVV10": 1.13, "rev-vdW-DF2": 1.15, "PBE0-D3(BJ)": 1.15, "r²SCAN": 1.14}, "r²SCAN+rVV10's_medians_with_the_gas's_zero-point_energy_eV": {"permeation": 0.95, "diffusion": 1.14}, "rough_permeability": {"about": "By transition-state theory at each cell's highest top alone: (kT/h) × (q_top/q_gas) × exp(−E/kT) × L²/(3V) ÷ RT. E is the barrier to permeation with no zero-point energy, L the path's repeat and V the cell's volume. q_top is the partition function of the gas's vibrations there, less the lowest, and q_gas the free ideal gas's in a unit volume, both from the bottoms of their wells. Every method takes r²SCAN+rVV10's vibrations. For a dilute gas, the flux through a film is this times the difference in pressure, divided by the thickness. It leaves out other paths and tops, tunnelling, the film's own motion and any change in the film on heating. It's therefore uncertain by a power of ten at best, and by many where the barrier is high, the film is cold or the cells differ.", "median_log10_of_mol_per_m_s_Pa": {"25 °C": {"r²SCAN+rVV10": -30.3, "rev-vdW-DF2": -32.2, "PBE0-D3(BJ)": -32.1, "r²SCAN": -34.4}, "200 °C": {"r²SCAN+rVV10": -24.4, "rev-vdW-DF2": -25.6, "PBE0-D3(BJ)": -25.5, "r²SCAN": -26.9}, "400 °C": {"r²SCAN+rVV10": -21.3, "rev-vdW-DF2": -22.2, "PBE0-D3(BJ)": -22.1, "r²SCAN": -23.1}, "900 °C": {"r²SCAN+rVV10": -18.3, "rev-vdW-DF2": -18.7, "PBE0-D3(BJ)": -18.7, "r²SCAN": -19.3}}, "r²SCAN+rVV10's_in_each_cell": {"25 °C": [-20.4, -36.9, -30.3, -29.1, -34.8], "200 °C": [-18.0, -28.5, -24.4, -23.6, -27.1], "400 °C": [-16.8, -24.3, -21.3, -20.8, -23.2], "900 °C": [-15.5, -20.0, -18.3, -17.9, -19.2]}}, "by_cell": {"cell 1": {"search": "The potential tried 71 windows and relaxed 9 hops among 11 sites, in 6,631 force calls. The path repeats after 12.2 Å. DFT was run at 1 of its 4 tops, and at 0 of rival paths.", "highest_top": {"energy_above_the_free_gas_eV": {"r²SCAN+rVV10": 0.36, "rev-vdW-DF2": 0.47, "PBE0-D3(BJ)": 0.43, "r²SCAN": 0.58}, "r²SCAN+rVV10": {"it_is": "a converged saddle", "zero-point_energy_above_the_free_gas's_eV": 0.02, "gas's_wavenumbers_per_cm": [110, 200], "nearest_contacts_Å": "Ar···O 2.74, Ar···O 2.83, Ar···O 2.85, Ar···O 2.95, Ar···O 3.07, Ar···O 3.16", "gas's_Bader_charge": 0.0, "from_its_centre_to_the_untouched_film's_nearest_atom_Å": 2.53, "film's_largest_move_Å": "O 0.22", "film's_strain_energy_eV": 0.16, "film's_bonds_changed": "none", "film's_atoms_within_4_Å_of_that_centre": "O -1.96 1.66 -0.95; O 2.51 -1.24 -0.40; O 0.34 -2.81 -0.30; O 0.78 2.07 1.96; O -2.53 0.58 1.62; O 2.43 -0.02 2.02; Si -2.54 1.84 0.56; Si 3.27 -0.26 0.64; Si 1.92 -2.74 -0.60; O -2.35 -2.60 -0.13; O 3.39 1.22 -0.01; Si 1.87 1.26 2.85; O -1.66 2.98 1.32; Si -1.10 -3.40 -0.77; Si -1.48 2.74 -2.08; Si -0.20 3.35 1.90"}}, "barrier_to_diffusion_eV": {"r²SCAN+rVV10": 0.62, "rev-vdW-DF2": 0.7, "PBE0-D3(BJ)": 0.67, "r²SCAN": 0.64}, "the_step_across_that_top_in_r²SCAN+rVV10": {"gas's_move_Å": 7.0, "film's_largest_move_Å": 0.1, "smallest_ring_found_that_the_gas_passes_through": "Si₈O₈", "larger_ring_found_around_the_gas_at_the_top": "Si₁₂O₁₂", "top_above_the_minima_on_its_two_sides,_at_the_relaxations'_settings_eV": [0.46, 0.52]}}, "cell 2": {"search": "The potential tried 71 windows and relaxed 5 hops among 12 sites, in 6,237 force calls. The path repeats after 11.5 Å. DFT was run at 2 of its 2 tops, and at 0 of rival paths.", "highest_top": {"energy_above_the_free_gas_eV": {"r²SCAN+rVV10": 1.31, "rev-vdW-DF2": 1.42, "PBE0-D3(BJ)": 1.4, "r²SCAN": 1.54}, "r²SCAN+rVV10": {"it_is": "a converged saddle", "zero-point_energy_above_the_free_gas's_eV": 0.03, "gas's_wavenumbers_per_cm": [200, 280], "nearest_contacts_Å": "Ar···O 2.62, Ar···O 2.63, Ar···O 2.66, Ar···O 2.74, Ar···O 2.77, Ar···O 2.88", "gas's_Bader_charge": -0.01, "from_its_centre_to_the_untouched_film's_nearest_atom_Å": 2.22, "film's_largest_move_Å": "O 0.40", "film's_strain_energy_eV": 0.4, "film's_bonds_changed": "none", "film's_atoms_within_4_Å_of_that_centre": "O 0.38 2.48 -0.75; O 0.52 -2.50 0.62; O -1.48 -1.92 -1.09; O -0.86 0.82 -2.47; O 0.55 1.77 2.07; O 0.51 -0.74 2.73; Si 0.20 2.78 0.87; Si 1.24 -1.94 1.93; Si -0.58 -3.05 -0.38; Si -0.62 2.35 -2.02; O 2.69 -1.41 1.42; Si 0.57 0.76 3.33; O -1.40 3.14 1.00; O -2.06 2.98 -1.57; Si -0.91 0.01 -3.86; Si -2.36 -2.07 -2.43"}}, "barrier_to_diffusion_eV": {"r²SCAN+rVV10": 1.58, "rev-vdW-DF2": 1.67, "PBE0-D3(BJ)": 1.65, "r²SCAN": 1.62}, "the_step_across_that_top_in_r²SCAN+rVV10": {"gas's_move_Å": 5.6, "film's_largest_move_Å": 0.1, "smallest_ring_found_that_the_gas_passes_through": "Si₇O₇", "top_above_the_minima_on_its_two_sides,_at_the_relaxations'_settings_eV": [1.4, 1.59]}}, "cell 3": {"search": "The potential tried 71 windows and relaxed 14 hops among 12 sites, in 9,416 force calls. The path repeats after 11.6 Å. DFT was run at 1 of its 3 tops, and at 0 of rival paths.", "highest_top": {"energy_above_the_free_gas_eV": {"r²SCAN+rVV10": 0.93, "rev-vdW-DF2": 1.04, "PBE0-D3(BJ)": 1.03, "r²SCAN": 1.17}, "r²SCAN+rVV10": {"it_is": "a converged saddle", "zero-point_energy_above_the_free_gas's_eV": 0.03, "gas's_wavenumbers_per_cm": [190, 230], "nearest_contacts_Å": "Ar···O 2.62, Ar···O 2.74, Ar···O 2.75, Ar···O 2.78, Ar···O 2.86, Ar···Si 2.98", "gas's_Bader_charge": -0.01, "from_its_centre_to_the_untouched_film's_nearest_atom_Å": 2.33, "film's_largest_move_Å": "O 0.36", "film's_strain_energy_eV": 0.32, "film's_bonds_changed": "none", "film's_atoms_within_4_Å_of_that_centre": "O -0.97 0.96 -2.23; O 1.76 0.98 1.85; O 0.91 -1.98 1.69; O -1.74 -1.92 1.00; O 2.37 1.44 -0.72; Si 2.82 0.72 0.64; Si -2.44 0.91 -1.54; O -2.44 1.81 -0.19; O -2.83 -0.58 -1.15; O 2.95 -0.88 0.47; Si -0.60 -2.34 2.07; Si -2.50 -2.00 -0.42; O -0.34 3.34 0.20; O -1.55 -2.87 -1.41; Si 2.48 -2.13 1.41; O -0.15 -1.71 -3.34; Si -0.16 1.81 -3.34; Si -1.89 3.34 -0.25; O -0.94 -1.54 3.44; O 1.06 2.63 -2.66; Si 2.24 2.83 -1.55"}}, "barrier_to_diffusion_eV": {"r²SCAN+rVV10": 1.1, "rev-vdW-DF2": 1.15, "PBE0-D3(BJ)": 1.15, "r²SCAN": 1.14}, "the_step_across_that_top_in_r²SCAN+rVV10": {"gas's_move_Å": 4.4, "film's_largest_move_Å": 0.4, "smallest_ring_found_that_the_gas_passes_through": "Si₇O₇", "top_above_the_minima_on_its_two_sides,_at_the_relaxations'_settings_eV": [0.61, 0.52]}}, "cell 4": {"search": "The potential tried 71 windows and relaxed 6 hops among 17 sites, in 5,234 force calls. The path repeats after 12.3 Å. DFT was run at 1 of its 6 tops, and at 0 of rival paths.", "highest_top": {"energy_above_the_free_gas_eV": {"r²SCAN+rVV10": 0.86, "rev-vdW-DF2": 0.94, "PBE0-D3(BJ)": 0.94, "r²SCAN": 1.08}, "r²SCAN+rVV10": {"it_is": "a converged saddle", "zero-point_energy_above_the_free_gas's_eV": 0.03, "gas's_wavenumbers_per_cm": [190, 230], "nearest_contacts_Å": "Ar···O 2.58, Ar···O 2.75, Ar···O 2.77, Ar···O 2.79, Ar···O 2.79, Ar···Si 3.19", "gas's_Bader_charge": -0.01, "from_its_centre_to_the_untouched_film's_nearest_atom_Å": 2.33, "film's_largest_move_Å": "O 0.27", "film's_strain_energy_eV": 0.27, "film's_bonds_changed": "none", "film's_atoms_within_4_Å_of_that_centre": "O 0.58 0.45 -2.48; O -0.32 0.37 2.71; O 1.04 2.29 1.18; O -1.22 -1.89 1.65; O -1.24 -2.33 -0.93; Si 0.66 1.65 2.64; O 2.24 2.05 -1.24; Si -0.66 -1.18 2.98; O 1.43 -2.82 -1.04; Si 2.10 0.96 -2.41; Si 2.44 2.29 0.33; Si 0.00 -2.86 -1.83; Si -1.83 -2.81 0.50; Si -0.15 -0.49 -3.55; O 3.13 -0.25 -2.05; O -1.73 -0.32 -3.34; O 3.43 1.20 1.08; O 0.16 -2.04 -3.22"}}, "barrier_to_diffusion_eV": {"r²SCAN+rVV10": 1.13, "rev-vdW-DF2": 1.15, "PBE0-D3(BJ)": 1.13, "r²SCAN": 1.12}, "the_step_across_that_top_in_r²SCAN+rVV10": {"gas's_move_Å": 4.9, "film's_largest_move_Å": 0.2, "smallest_ring_found_that_the_gas_passes_through": "Si₇O₇", "top_above_the_minima_on_its_two_sides,_at_the_relaxations'_settings_eV": [0.77, 1.08]}}, "cell 5": {"search": "The potential tried 71 windows and relaxed 6 hops among 11 sites, in 6,869 force calls. The path repeats after 11.9 Å. DFT was run at 1 of its 2 tops, and at 0 of rival paths.", "highest_top": {"energy_above_the_free_gas_eV": {"r²SCAN+rVV10": 1.21, "rev-vdW-DF2": 1.28, "PBE0-D3(BJ)": 1.3, "r²SCAN": 1.44}, "r²SCAN+rVV10": {"it_is": "a converged saddle", "zero-point_energy_above_the_free_gas's_eV": 0.02, "gas's_wavenumbers_per_cm": [110, 260], "nearest_contacts_Å": "Ar···O 2.62, Ar···O 2.63, Ar···O 2.75, Ar···O 2.75, Ar···Si 3.08, Ar···O 3.21", "gas's_Bader_charge": 0.0, "from_its_centre_to_the_untouched_film's_nearest_atom_Å": 2.03, "film's_largest_move_Å": "O 0.60", "film's_strain_energy_eV": 0.66, "film's_bonds_changed": "none", "film's_atoms_within_4_Å_of_that_centre": "O 1.10 -1.63 -1.74; O -0.17 0.88 2.47; O -2.40 0.83 1.05; O 0.35 0.85 -2.59; Si 1.41 -0.36 -2.71; O 2.22 -0.34 2.29; Si -1.76 1.14 2.49; Si 0.87 -0.15 3.13; O 1.52 -2.88 0.60; Si -3.26 1.05 -0.28; Si 2.08 -2.59 -0.89; O -2.59 2.13 -1.27; O 0.15 -1.58 3.24; O 2.86 0.24 -2.22; O -3.54 -0.36 -1.05; O 3.76 0.50 0.39"}}, "barrier_to_diffusion_eV": {"r²SCAN+rVV10": 1.48, "rev-vdW-DF2": 1.5, "PBE0-D3(BJ)": 1.53, "r²SCAN": 1.52}, "the_step_across_that_top_in_r²SCAN+rVV10": {"gas's_move_Å": 6.1, "film's_largest_move_Å": 0.1, "smallest_ring_found_that_the_gas_passes_through": "Si₈O₈", "top_above_the_minima_on_its_two_sides,_at_the_relaxations'_settings_eV": [1.45, 1.45]}}}, "run_times": ["r²SCAN+rVV10 relaxation and vibrations of the free gas, in VASP (1 atoms): 98 s on 16 vCPUs (Intel Xeon).", "single points in r²SCAN+rVV10, then rev-vdW-DF2, then r²SCAN, then PBE0-D3(BJ), in VASP, 16 runs (1 to 109 atoms): 177 to 1,744 s each on 16 vCPUs (AMD EPYC, Intel Xeon).", "r²SCAN+rVV10 relaxation of the film alone, in VASP, 8 runs (108 atoms): 200 to 609 s each on 16 vCPUs (AMD EPYC, Intel Xeon).", "the search for sites and paths with the learned potential PET-MAD-S 1.6, 5 runs (109 atoms): 767 to 1,750 s each on 16 vCPUs (AMD EPYC).", "r²SCAN+rVV10 relaxation of the gas at a site, in VASP, 16 runs (109 atoms): 147 to 259 s each on 16 vCPUs (AMD EPYC, Intel Xeon).", "r²SCAN+rVV10 search for the saddle at a top, in VASP, 6 runs (109 atoms): 401 to 681 s each on 16 vCPUs (AMD EPYC, Intel Xeon).", "r²SCAN+rVV10 relaxations from both sides of the highest top, in VASP, 5 runs (109 atoms): 973 to 1,774 s each on 16 vCPUs (AMD EPYC, Intel Xeon).", "single points in r²SCAN+rVV10, in VASP, 10 runs (108 atoms): 211 to 321 s each on 16 vCPUs (AMD EPYC, Intel Xeon).", "r²SCAN+rVV10 vibrations of the gas in the held film, in VASP, 10 runs (109 atoms): 376 to 552 s each on 16 vCPUs (AMD EPYC, Intel Xeon)."]}